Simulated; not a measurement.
{"formula": "CsAgHfTe3", "space_group": "P2_1/m", "property": "point defect", "of": {"defect": "Ag vacancy"}, "method": {"name": "r²SCAN+rVV10 supercell at one k-point, searched from several starting structures in PBEsol, corrected for its size, and set against HSE06's band edges", "program": "VASP 6.6.1, with our DFT code for the band edges and the permittivity, and pydefect 0.10.1 for the correction"}, "notes": ["Charges from +1 to −1 were calculated, in a supercell of 48 atoms whose images lie 11.3 Å apart. There, at one mean-value k-point, away from Γ, VASP relaxed seven defect structures with PBEsol, and then, with r²SCAN+rVV10, the best at each charge that the defect held. A relaxation stops, often at its first step in the second functional, once it is predicted to gain under 4 meV more in the first or 8 meV in the second, and that gain is counted. One that runs out of steps may have up to 50 meV left. The size correction (after Kumagai and Oba) uses a static permittivity of 8 to 24 by axis, from our DFT code's perturbation theory with r²SCAN. That functional gives this crystal a direct gap of only 0.49 eV, so the permittivity is a rough one, from a coarse k-mesh that avoids the points of high symmetry.", "The remaining notes are on the crystal's structure and ground state.", "r²SCAN+rVV10 puts Cu's and Ag's filled d levels too high, so such a compound's gap is typically 0.6 to 1.1 eV too narrow, and can close.", "With spin–orbit coupling a gap in r²SCAN+rVV10 is usually too narrow, so it needn't be nearer the real one than the gap without."], "values": {"host_band_gap_eV": 0.77, "stable_charges": [0, -1], "transition_levels": [{"charges": "0/-1", "above_valence_band_eV": 0.03, "below_conduction_band_eV": 0.74, "kind": "shallow acceptor"}], "formation_energy_with_fermi_level_at_valence_band_top_eV": {"0": 0.52, "-1": 0.55}, "formation_energy_with_fermi_level_in_mid_gap_eV": 0.17, "growth_for_these_energies": {"favours_the_defect": "most", "chemical_potentials_from_elements_at_0_K_eV": {"Ag": -0.34}, "in_equilibrium_with": ["solid HfTe₂ from the Materials Project", "solid Cs₂HfTe₃ from Alexandria", "solid Cs₄Hf₃Te₁₄ (structure by analogy)"]}, "opposite_growth": {"chemical_potentials_from_elements_at_0_K_eV": {"Ag": 0.0}, "in_equilibrium_with": ["elemental Ag"], "adds_to_formation_energy_eV": 0.34}}, "structure": {"cell": {"a": 9.495, "b": 4.231, "c": 10.968, "beta": 113.51}, "sites": [["Cs", "2e", 0.2496, 0.25, 0.2774], ["Ag", "2e", 0.0723, 0.25, 0.6004], ["Hf", "2e", 0.6935, 0.25, 0.1632], ["Te", "2e", 0.1119, 0.25, 0.8663], ["Te", "2e", 0.5338, 0.25, 0.8705], ["Te", "2e", 0.7472, 0.25, 0.4348]], "relaxed_in": "r²SCAN+rVV10", "starting_structure": "a calculated one, made by putting other elements into a structure from the Materials Project or the Crystallography Open Database and relaxing it with the learned potential PET-OMat"}, "ground_state": {"method": "r²SCAN+rVV10", "program": "our DFT code", "energy_above_hull_meV_per_atom": 0, "magnetic_order": "none"}, "notes_on_the_results": {"notes": ["Aligned by the mean electrostatic potential, HSE06's valence-band top lies 0.19 eV below r²SCAN+rVV10's, and its conduction-band bottom 0.15 eV above r²SCAN+rVV10's, whose gap is 0.43 eV with the supercell's settings. These values leave out spin–orbit coupling, which narrows the ground state's gap by 0.13 eV. Unless it is said below, a deep level stays put while those edges move, so its depth changes by that edge's shift.", "The level (0/−1) is shallow: no deeper state of its hole was found by a search that began in PBEsol, and a hydrogen-like model with a calculated band mass of 0.41 free-electron masses binds it by roughly 0.031 eV.", "At a charge of −1, its 4 nearest Te (at first 2.79 to 2.89 Å away) move about 0.1 Å inwards, its 2 nearest Ag (at first 2.97 Å away) move by under 0.05 Å on average, and its 2 nearest Hf (at first 3.40 Å away) move about 0.05 Å inwards.", "With the Fermi level less than 0.22 eV below the conduction-band bottom its energy is below zero, so it would form until it had pushed the Fermi level back."], "on_the_method": {"known_error": "This sort of defect wasn't checked systematically, but donors' levels deeper than 0.1 eV were 0.4 eV from measured ones on average, and anion vacancies' 0.6 eV; formation energies were 0.5 eV off for Schottky and Frenkel pairs, nearly all in halides, and a like calculation of neutral oxygen vacancies was 0.8 eV off."}}, "run_times": {"this_property": ["Our DFT code, r²SCAN single point (12 atoms, 24 k-points): 13 s on 4 vCPUs (Intel Xeon).", "Our DFT code, r²SCAN single point (12 atoms, 120 k-points): 12 s on 16 vCPUs (Intel Xeon).", "Our DFT code, r²SCAN single point with band energies (12 atoms, 60 k-points, bands at 118 k-points): 37 s on 16 vCPUs (Intel Xeon).", "Our DFT code, r²SCAN single point with band energies, 2 runs (12 atoms): 26 s (48 k-points, bands at 4 k-points) and 41 s (60 k-points, bands at 21 k-points) on 4 vCPUs (Intel Xeon).", "Our DFT code, HSE06 single point, 2 runs (12 atoms, 48 k-points): 2.1 to 2.3 min each on 32 vCPUs (Intel Xeon).", "Our DFT code, r²SCAN DFPT permittivity and Born charges with their ground state (12 atoms, 30 k-points): 3.0 min on 16 vCPUs (AMD EPYC).", "Our DFT code, r²SCAN DFPT Γ-point phonons with their ground state (12 atoms, 30 k-points): 29 min on 16 vCPUs (Intel Xeon).", "pydefect, finite-size charge corrections, 7 runs: 2 to 4 s each on 4 vCPUs (Intel Xeon), summing to 16 s.", "Its runs, timed or not, include those on the perfect crystal, and any on an element, but not those behind its hull of competing phases."]}}